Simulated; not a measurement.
{"formula": "Li4ZrNbTe2O12", "space_group": "P1", "property": "relaxed structure and formation energy", "method": {"name": "r²SCAN", "program": "dft", "known_error": "On oxides and halides in our tests, it missed measured formation enthalpies by 0.07 eV per atom and volumes by 1% on average. Its competing phases and elements may have used any of our builds. Put on one zero, their energies agreed within 0.13 meV per atom in nine of ten, but about one magnetic run in fifty ended in another state."}, "notes": ["A learned potential took the relaxation's first steps, and DFT finished it. No distortion of lower symmetry was looked for, except any that an order of spins or orbitals brings, so the crystal may be unstable against one.", "The values with spin–orbit coupling rest on a further run, with no atom moved. All the others leave it out.", "The hull is built from a list of measured and predicted phases of these elements, in the same method. Most of those were relaxed by a learned potential and then loosely by DFT, which in a few left the potential's cell as it was.", "In our tests the cohesive energies of 22 transition metals missed by 0.4 eV per atom on average, and a compound carries its elements' errors in proportion.", "The states at the Fermi level are averaged over about 0.1 eV.", "A label such as Li1 counts that element's sites, in the structure's order.", "Our list of phases has no other structure of this formula, so none was compared."], "caution": "Some of these results are doubtful; see the notes after them.", "values": {"formation_energy_eV_per_atom": -2.164, "energy_above_hull_meV_per_atom": 61, "cohesive_energy_eV_per_atom": 5.02, "band_gap_eV": 0.0, "states_at_fermi_level_per_eV_per_atom": 0.12, "unenhanced_sommerfeld_coefficient_mJ_per_K2_per_mol_of_atoms": 0.28, "density_g_per_cm3": 5.11, "volume_Å3_per_atom": 10.71, "magnetic_order": "none", "formation_energy_with_spin_orbit_eV_per_atom": -2.156, "band_gap_with_spin_orbit_eV": 0.0, "states_at_fermi_level_with_spin_orbit_per_eV_per_atom": 0.12, "dimensions_of_bonding": 3, "is_polar": true, "nearest_neighbours_Å": {"Te–O": 1.9, "Nb–O": 1.91, "Li–O": 1.97, "Zr–O": 2.02}, "neighbours": {"Li1 and Li4": "6 O (3 at 1.97 to 2.00 and 3 at 2.38 to 2.43 Å) [LiO₆ octahedron, uneven bonds, angles 66 to 114°]", "Li2": "6 O (3 at 1.99 to 2.02 and 3 at 2.29 to 2.32 Å) [LiO₆ octahedron, uneven bonds, angles 75 to 113°]", "Li3": "6 O at 1.98 to 2.32 Å [LiO₆ octahedron, uneven bonds, angles 73 to 113°]", "Zr": "6 O at 2.02 to 2.15 Å [ZrO₆ octahedron, angles 83 to 96°]", "Nb": "6 O at 1.91 to 2.11 Å [NbO₆ octahedron, uneven bonds, angles 83 to 96°]", "Te1": "6 O at 1.96 to 2.12 Å [TeO₆ octahedron, angles 84 to 96°]", "Te2": "6 O (2 at 1.90, 3 at 1.93 and 1 at 2.00 Å) [TeO₆ octahedron, angles 85 to 95°]", "O1, O3, O4, O8, O10 and O12": "2 Li (1 at 1.97 to 2.01 and 1 at 2.29 to 2.42 Å), 1 Te at 1.90 to 1.99 Å and 1 Zr at 2.02 to 2.15 Å", "O2, O5, O6, O7, O9 and O11": "1 Nb at 1.91 to 2.11 Å, 2 Li (1 at 1.98 to 2.02 and 1 at 2.26 to 2.43 Å) and 1 Te at 1.93 to 2.12 Å"}, "shortest_distances_of_other_pairs_Å": {"Li–Nb": 2.97, "Li–Zr": 2.97, "Li–Li": 3.68}, "lowest_mixture_of_other_formulas": [{"formula": "Li2ZrTeO6", "space_group": "R3", "share_of_atoms": 0.417, "formation_energy_eV_per_atom": -2.301, "structure_is_from": "the Materials Project"}, {"formula": "LiNbO3", "space_group": "R3c", "share_of_atoms": 0.25, "formation_energy_eV_per_atom": -2.797, "structure_is_from": "the Materials Project"}, {"formula": "Li2TeO4", "space_group": "P4_122", "share_of_atoms": 0.233, "formation_energy_eV_per_atom": -1.68, "structure_is_from": "the Materials Project"}, {"formula": "ZrTe3O8", "space_group": "Ia-3", "share_of_atoms": 0.1, "formation_energy_eV_per_atom": -1.75, "structure_is_from": "the Materials Project"}], "energy_above_that_mixture_meV_per_atom": 61}, "structure": {"cell": {"a": 5.169, "b": 5.514, "c": 7.547, "alpha": 84.92, "beta": 89.97, "gamma": 89.97}, "sites": [["Li", "1a", 0, 0, 0], ["Li", "1a", 0.0028, -0.0168, 0.4913], ["Li", "1a", 0.4966, 0.4826, -0.0101], ["Li", "1a", 0.5031, 0.5048, 0.5007], ["Zr", "1a", 0, 0.5561, 0.2776], ["Nb", "1a", 0.5011, 0.0558, 0.7766], ["Te", "1a", 0.0025, 0.5581, 0.7804], ["Te", "1a", 0.4991, 0.0643, 0.2803], ["O", "1a", 0.1351, 0.5864, 0.0252], ["O", "1a", 0.183, 0.9005, 0.723], ["O", "1a", 0.206, 0.2453, 0.3576], ["O", "1a", 0.3183, 0.7725, 0.356], ["O", "1a", 0.329, 0.3919, 0.7272], ["O", "1a", 0.371, 0.0828, 0.0392], ["O", "1a", 0.6305, 0.0783, 0.5279], ["O", "1a", 0.6628, 0.3756, 0.2242], ["O", "1a", 0.6855, 0.7622, 0.855], ["O", "1a", 0.8094, 0.9012, 0.2253], ["O", "1a", 0.8089, 0.2585, 0.855], ["O", "1a", 0.8688, 0.5856, 0.5361]], "relaxed_in": "r²SCAN", "before_relaxation": {"source": "a calculated one from the Materials Project", "space_group": "P1", "cell": {"a": 5.263, "b": 5.573, "c": 7.655, "alpha": 85.41, "beta": 90, "gamma": 89.99}, "sites": [["Li", "1a", 0, 0, 0], ["Li", "1a", 0.004, 0.005, 0.5005], ["Li", "1a", 0.4966, 0.5099, 0.0021], ["Li", "1a", 0.5042, 0.5045, 0.4991], ["Zr", "1a", 0.0006, 0.5564, 0.2764], ["Nb", "1a", 0.5019, 0.0578, 0.7763], ["Te", "1a", 0.0023, 0.5566, 0.7773], ["Te", "1a", 0.5008, 0.0606, 0.2775], ["O", "1a", 0.132, 0.5838, 0.0228], ["O", "1a", 0.1848, 0.8933, 0.721], ["O", "1a", 0.2082, 0.244, 0.3533], ["O", "1a", 0.3205, 0.7676, 0.351], ["O", "1a", 0.3277, 0.386, 0.7223], ["O", "1a", 0.3715, 0.0748, 0.0364], ["O", "1a", 0.6303, 0.0745, 0.5247], ["O", "1a", 0.666, 0.3709, 0.2213], ["O", "1a", 0.6867, 0.7579, 0.8492], ["O", "1a", 0.8059, 0.8942, 0.2194], ["O", "1a", 0.8126, 0.2507, 0.8484], ["O", "1a", 0.8703, 0.5761, 0.5335]]}}, "notes_on_the_results": {"notes": ["Through its 6 O, each Li shares faces with 0 to 1 Zr, 0 to 1 Nb and 0 to 1 Te, edges with 0 to 2 Zr, 0 to 2 Nb and 0 to 3 Te, and corners with 6 Li (Li–O–Li 118 to 124°), 0 to 2 Zr, 0 to 2 Nb and 0 to 3 Te. Through its 6 O, Zr shares a face with 1 Li, edges with 3 Li, and corners with 3 Li and 6 Te. Through its 6 O, Nb shares a face with 1 Li, edges with 3 Li, and corners with 3 Li and 6 Te. Through its 6 O, Te1 shares a face with 1 Li, edges with 3 Li, and corners with 3 Li, 2 Zr and 4 Nb. Through its 6 O, Te2 shares a face with 1 Li, edges with 3 Li, and corners with 3 Li, 4 Zr and 2 Nb.", "The formation energy is relative to bcc Li, ω-Zr (lower in r²SCAN than its usual form), bcc Nb, trigonal Te and O₂ molecules.", "No lower state came from starting with parallel spins.", "Its Fermi level lies about 0.8 eV above a gap of about 2.3 eV, with 1 electron between them for every 20 atoms.", "By the formula's charges, its Te has a partly filled s shell, so in the real crystal those ions may split into two valences and open a gap. In our tests BaBiO₃, SrBiO₃ and BiO₂ were metals with one Bi site, but had gaps in lower forms with two."]}, "run_times": {"relaxation_and_ground_state": ["The learned potential PET-MAD, first guess at the structure, which DFT may not use (20 atoms): 17 s on 4 vCPUs (Intel Xeon).", "r²SCAN single point, 5 runs (20 atoms): from 28 s (90 k-points, light settings) to 2.5 min (420 k-points) on 4 vCPUs (Intel Xeon), summing to 6.1 min.", "r²SCAN relaxation (20 atoms, 192 k-points, 10 steps): 7 s on one H100 GPU.", "r²SCAN single point with band energies (20 atoms, 210 k-points, bands at 535 k-points): 4 s on one H100 GPU.", "r²SCAN single point with density of states (20 atoms, 96 k-points, 768-point k-mesh for the density of states): 2.3 min on 4 vCPUs (Intel Xeon Platinum 8259CL).", "r²SCAN+SOC single point with density of states (20 atoms, 96 k-points, 768-point k-mesh for the density of states): 3.6 min on 16 vCPUs (Intel Xeon).", "Together these used 92 vCPU-minutes and 11 s of an H100."]}}